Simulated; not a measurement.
{"formula": "Ca3Al2Ge2", "space_group": "Immm", "property": "a calculation that gave no result", "of": {"calculation": "a search for hops in a learned potential", "settings": {"ion": "Ca", "by": "vacancy"}}, "method": {"name": "a search for hops in a learned potential, for the crystal as relaxed in r²SCAN", "program": "UPET 0.3.1, and the DFT code"}, "structure": {"cell": {"a": 4.107, "b": 4.568, "c": 18.511}, "sites": [["Ca", "2a", 0, 0, 0], ["Ca", "4j", 0.5, 0, 0.1858], ["Al", "4i", 0, 0, 0.4319], ["Ge", "4j", 0.5, 0, 0.3544]], "relaxed_in": "r²SCAN", "starting_structure": "a calculated one from the Materials Project"}, "ground_state": {"method": "r²SCAN", "program": "dft", "energy_above_hull_meV_per_atom": 0, "magnetic_order": "none"}, "notes_on_the_results": {"notes": ["No barrier is given for Ca by vacancies, since the lowest path that was found between Ca's own sites needs a hop of 3.88 Å, while Al's lie 3.16 Å from them, so that a cycle of jumps through those, which isn't tried, may be lower. So DFT had no sound path to calculate. The search ran in the learned potential PET-MAD, in a supercell of 63 atoms that repeats every 12.3 Å, with the crystal's lattice held. The vacancy and its saddles were then relaxed again in a cell of 315 atoms (18.5 Å), whose energies are given. The vacancy is lowest at Ca2. It is 0.36 eV higher at Ca1. Energies are counted from the vacancy's lowest form. The vacancy's lowest hops are one from Ca2 to Ca2, of 3.88 Å, with its saddle at 1.02 eV; one from Ca2 to Ca2, of 4.11 Å along a, at 1.02 eV; one from Ca2 to Ca1, of 4.01 Å in the ac plane, at 1.41 eV. Of 6 candidate hops, 3 were followed to a saddle. As the potential relaxes them, without DFT, the hops that it followed to a saddle cross the crystal in the ab plane at 1.02 eV, which fails a check and may be far off. That figure doesn't count as a value. Every barrier, place, length and energy here, but the perfect crystal's, comes from structures that the learned potential relaxed and DFT didn't. Within one search, any second potential only recalculates the energies, with no atom moved, and its figures aren't given here."]}, "run_times": {"this_calculation": ["The learned potential PET-MAD, relaxations and nudged elastic bands for a vacancy's hops, then single points of the smaller cell in PET-OMat (62 atoms, at least 3 paths, minima and saddles relaxed again with 314 atoms): 3.0 min on 16 vCPUs (AMD EPYC)."]}}